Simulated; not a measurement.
{"formula": "CuPdO2", "space_group": "Pmna", "property": "refractive index and optical absorption", "method": {"name": "r²SCAN by independent particles, moved to HSE06's gap, without excitons, local fields, phonons or spin–orbit coupling", "program": "our DFT code", "known_error": "We have no test on magnets, and in our tests on 54 other crystals with direct gaps over 1.2 eV, it missed the refractive index measured below the gap by 3% on average."}, "notes": ["The onsets share the error of HSE06's gap. In our tests on nine magnetic oxides of copper, HSE06's gap was always wider than the measured one, by 1.4 eV on average.", "The remaining notes are on the crystal's structure and ground state.", "r²SCAN can choose the wrong magnetic order, or give one to a crystal that really has none."], "caution": "Some of these results are doubtful; see the notes after them.", "values": {"refractive_index_at_long_wavelengths": 2.69, "electronic_permittivity": 7.21, "refractive_index_at_589_nm": 2.92, "refractive_index_at_589_nm_by_polarisation": {"along a": 3.1, "along b": 2.79, "along c": 2.86}, "birefringence_at_long_wavelengths": 0.256, "birefringence_at_589_nm": 0.317, "abbe_number": 7.9, "onset_of_direct_absorption_at_1_per_μm_eV": 3.14, "onset_above_band_gap_eV": 0.22, "onset_of_direct_absorption_at_10_per_μm_eV": 3.16, "direct_absorption_at_589_nm_per_μm": 0, "efficiency_of_an_ideal_solar_cell_0.5_μm_thick_by_direct_absorption_percent": 2.9}, "structure": {"cell": {"a": 5.247, "b": 4.184, "c": 4.214}, "sites": [["Cu", "2a", 0, 0, 0], ["Pd", "2c", 0.5, 0.5, 0], ["O", "4g", 0.25, 0.2333, 0.25]], "relaxed_in": "r²SCAN", "starting_structure": "a calculated one from the Materials Project"}, "ground_state": {"method": "r²SCAN", "program": "our DFT code", "energy_above_hull_meV_per_atom": 0, "magnetic_order": "antiferromagnetic"}, "notes_on_the_results": {"notes": ["Every transition is moved up by 2.05 eV, which makes the least direct gap 3.14 eV, as in HSE06. The band gap in HSE06 is 2.92 eV, and without phonons nothing is absorbed between the two.", "The transition across r²SCAN's least direct gap is weak: its Kane energy 2|p|²/m is 0.75 eV, as a mean over polarisations (0.00 along a, 1.2 along b and 1.0 along c). Several states lie at each end, and the Kane energy is summed over those at one end. No transition at that point up to 3.0 eV higher has a mean Kane energy of 1 eV. But absorption is strong just above that gap, so the transition across the least direct gap doesn't describe the edge.", "The polarisations' onsets lie close together: their spread, from where one reaches 1 per μm to where all do, is 0.06 eV.", "Up to 10 eV, the mean ε₂, smoothed, has peaks of 11 at 3.4 eV, 8.9 at 4.2 eV, 8.6 at 5.0 eV and 8.3 at 7.7 eV.", "Sunlight (AM1.5G) offers 2.3 mA/cm² above the band gap of 2.92 eV, of which a film 500 nm thick on a mirror, with no reflection at its front, absorbs 1.2 by direct transitions. With only the radiative loss of a perfect absorber with that gap, a film's efficiency would be 2.9%. That is as uncertain as the absorption near the edge.", "The shift exceeds the gap that it corrects, so the strength of the absorption near the edge is uncertain. Where that absorption is strong, the index is uncertain too, even at long wavelengths. In a magnet one shift for all transitions is crude, and those within an ion's own shell, which colour many such crystals, are missing.", "The remaining notes are on the crystal's structure and ground state.", "Only estimates put some other structures of this formula higher, so one may still be lower. They rest partly on a stored DFT result in VASP's r²SCAN, shifted by a fit to the scale of our DFT code's r²SCAN, and partly on a structure that a learned potential relaxed, and DFT didn't.", "Without a U, the gap in r²SCAN of a compound with moments on an open d shell can be several times too narrow."]}, "run_times": {"this_property": ["Our DFT code, HSE06 single point with band energies (16 atoms, 54 k-points, bands at 11 k-points, spin-polarised): 66 s on 16 vCPUs (AMD EPYC).", "Our DFT code, r²SCAN single point with independent-particle optics, 2 runs (16 atoms, 210 k-points, spin-polarised): 75 s (1 k-point for the optics, 41 empty bands) and 15 min (63 empty bands) on 4 vCPUs.", "Together these used 81 vCPU-minutes."]}}